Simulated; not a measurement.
{"formula": "HfZr3Fe4", "space_group": "P4/mmm", "property": "relaxed structure and formation energy", "method": {"name": "r²SCAN", "program": "dft", "known_error": "On magnetic metals in our tests, it missed measured formation enthalpies by 0.08 eV per atom and volumes by 2% on average. Its competing phases and elements may have used any of our builds. Put on one zero, their energies agreed within 0.13 meV per atom in nine of ten, but about one magnetic run in fifty ended in another state."}, "notes": ["A learned potential took the relaxation's first steps, and DFT finished it. No distortion of lower symmetry was looked for, except any that an order of spins or orbitals brings, so the crystal may be unstable against one.", "The values with spin–orbit coupling rest on a further run, with no atom moved and the spins started along c. All the others leave it out.", "The hull is built from a list of measured and predicted phases of these elements, in the same method. Most of those were relaxed by a learned potential and then loosely by DFT, which in a few left the potential's cell as it was.", "In our tests the cohesive energies of 22 transition metals missed by 0.4 eV per atom on average, and a compound carries its elements' errors in proportion.", "The states at the Fermi level are averaged over about 0.1 eV.", "A label such as Zr1 counts that element's sites, in the structure's order.", "The formation energy is relative to hcp Hf, ω-Zr (lower in r²SCAN than its usual form) and ferromagnetic bcc Fe.", "Our list of phases has no other structure of this formula, so none was compared.", "r²SCAN puts the magnetic metals Cr, Fe and Co too low in energy beside many of their compounds, so one that has been made can seem unstable, most of all where that element is among its competing phases. In our tests, the formation energies of CoSb, Co₂P, Zr₂Co, HfCo₂, FeGe, FeSi and Cr₃Si lay about 0.1 to 0.2 eV per atom above measured ones, but those of Pt's alloys with Cr or Fe (CrPt₃, FePt, FePt₃ and Fe₃Pt) lay about as far below.", "r²SCAN can give a metal moments that are too large, or that the real one lacks, and can choose the wrong order."], "values": {"formation_energy_eV_per_atom": -0.052, "energy_above_hull_meV_per_atom": 118, "cohesive_energy_eV_per_atom": 5.31, "band_gap_eV": 0.0, "states_at_fermi_level_per_eV_per_atom": 0.41, "unenhanced_sommerfeld_coefficient_mJ_per_K2_per_mol_of_atoms": 0.96, "density_g_per_cm3": 8.79, "volume_Å3_per_atom": 15.95, "magnetic_order": "antiferromagnetic", "kind_of_order_is_decided_in_this_method": true, "net_moment_μB_per_formula_unit": 0.0, "formation_energy_with_spin_orbit_eV_per_atom": -0.057, "band_gap_with_spin_orbit_eV": 0.0, "states_at_fermi_level_with_spin_orbit_per_eV_per_atom": 0.41, "dimensions_of_bonding": 3, "is_polar": false, "nearest_neighbours_Å": {"Hf–Fe": 2.73, "Zr–Fe": 2.75}, "neighbours": {"Hf": "8 Fe at 2.73 Å, 2 Zr at 3.12 Å and 4 Hf at 3.19 Å", "Zr1": "8 Fe at 2.75 Å and 6 Zr (2 at 3.16 and 4 at 3.19 Å)", "Zr2": "8 Fe at 2.75 Å, 1 Hf at 3.12 Å and 5 Zr (1 at 3.16 and 4 at 3.19 Å)", "Fe1": "4 Hf at 2.73 Å, 4 Zr at 2.75 Å and 6 Fe (1 at 3.09, 1 at 3.16 and 4 at 3.19 Å)", "Fe2": "8 Zr at 2.75 Å and 6 Fe (2 at 3.16 and 4 at 3.19 Å)"}, "lowest_mixture_of_other_formulas": [{"formula": "HfFe2", "space_group": "Fd-3m", "share_of_atoms": 0.375, "formation_energy_eV_per_atom": -0.256, "structure_is_from": "the Materials Project"}, {"formula": "ZrFe2", "space_group": "Fd-3m", "share_of_atoms": 0.375, "formation_energy_eV_per_atom": -0.199, "structure_is_from": "the Materials Project"}, {"formula": "Zr", "share_of_atoms": 0.25}], "energy_above_that_mixture_meV_per_atom": 118}, "structure": {"cell": {"a": 3.187, "c": 12.565}, "sites": [["Hf", "1a", 0, 0, 0], ["Zr", "1b", 0, 0, 0.5], ["Zr", "2g", 0, 0, 0.2487], ["Fe", "2h", 0.5, 0.5, 0.1232], ["Fe", "2h", 0.5, 0.5, 0.3744]], "relaxed_in": "r²SCAN", "before_relaxation": {"source": "a calculated one from the Alexandria database", "space_group": "P4/mmm", "cell": {"a": 3.163, "c": 12.658}, "sites": [["Hf", "1a", 0, 0, 0], ["Zr", "1b", 0, 0, 0.5], ["Zr", "2g", 0, 0, 0.2492], ["Fe", "2h", 0.5, 0.5, 0.1224], ["Fe", "2h", 0.5, 0.5, 0.374]]}}, "run_times": {"relaxation_and_ground_state": ["The learned potential PET-OMat, first guess at the structure, which DFT may not use (8 atoms): 9 s on 4 vCPUs (AMD EPYC).", "r²SCAN single point, 2 runs (8 atoms, spin-polarised): 24 s (72 k-points) and 32 s (288 k-points, light settings) on 4 vCPUs (AMD EPYC).", "r²SCAN single point (16 atoms, 196 k-points, spin-polarised, light settings): 97 s on 16 vCPUs (AMD EPYC).", "r²SCAN relaxation, with its SCF unconverged (8 atoms, 288 k-points, spin-polarised): 74 s on 16 vCPUs (AMD EPYC).", "r²SCAN relaxation (8 atoms, 288 k-points, spin-polarised, 6 steps): 6.2 min on 16 vCPUs (AMD EPYC).", "r²SCAN single point, 22 runs: from 10 s (8 atoms, 324 k-points, light settings) to 1.7 min (8 atoms, 324 k-points, spin-polarised, light settings) on 4 vCPUs (AMD EPYC), summing to 14 min.", "r²SCAN single point, 15 runs (16 atoms, spin-polarised): from 19 s (196 k-points, light settings) to 47 s (384 k-points) on 16 vCPUs (AMD EPYC), summing to 6.4 min.", "r²SCAN relaxation, 5 runs (spin-polarised): from 20 s (8 atoms, 256 k-points, 7 steps) to 67 s (16 atoms, 384 k-points, 3 steps) on 16 vCPUs (AMD EPYC), summing to 3.3 min.", "r²SCAN single point with band energies (8 atoms, 768 k-points, bands at 198 k-points, spin-polarised): 38 s on 16 vCPUs (AMD EPYC).", "r²SCAN single point with density of states (8 atoms, 243 k-points, 1,944-point k-mesh for the density of states, spin-polarised): 20 s on 16 vCPUs (AMD EPYC).", "r²SCAN+SOC single point with density of states (8 atoms, 243 k-points, 1,944-point k-mesh for the density of states): 49 s on 16 vCPUs (AMD EPYC).", "Together these used 6.5 vCPU-hours."]}}